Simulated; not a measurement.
{"formula": "Li6Ho(BO3)3", "space_group": "P2_1/c", "property": "effective masses", "method": {"name": "r²SCAN without spin–orbit coupling or phonons, as the bare bands' conductivity masses, averaged over each edge's carriers at 300 K", "program": "Our DFT code and BoltzTraP2 26.3.1", "known_error": "We have no test with 4f electrons in the core, and in our tests against HSE06 with spin–orbit coupling, r²SCAN's mean masses were 8% off for the electrons of 12 semiconductors and 13% off for the holes of nine, which were mostly too light."}, "notes": ["A carrier's mass is the harmonic mean over directions.", "The distance to the next band is the least at one k-point, among the states within 0.1 eV of the edge.", "Real 4f levels, which are left out, can lie within the gap, and then take the place of a band edge.", "The remaining notes are on the crystal's structure and ground state.", "Ho is calculated as trivalent, with its 4f electrons held in the core, so their moment and levels are left out. Its PAW file is pslibrary's, regenerated with an added f projector that was set by agreement with VASP.", "The gap in r²SCAN is usually too narrow, but the 4f levels that are left out, above all Pr's and Tb's, can really lie inside a wide gap, and make the real one narrower still."], "values": {"electron_mass_mₑ": 0.69, "electron_masses_by_direction_mₑ": {"at 8° from [10−1]": 0.52, "at 3° from [101]": 0.75, "along b": 0.91}, "electron_density_of_states_mass_mₑ": 0.7, "effective_density_of_conduction_states_at_300_K_per_cm3": 1.5e+19, "conduction_bottom_at": "Γ", "distance_to_the_next_conduction_band_eV": 0.13, "hole_mass_mₑ": 2.3, "hole_masses_by_direction_mₑ": {"along b": 1.2, "at 11° from the normal to the bc plane": 3.6, "at 11° from c": 4.2}, "hole_density_of_states_mass_mₑ": 2.5, "effective_density_of_valence_states_at_300_K_per_cm3": 9.8e+19, "valence_top_at": "Γ", "distance_to_the_next_valence_band_eV": 0.04}, "structure": {"cell": {"a": 7.144, "b": 16.285, "c": 6.611, "beta": 105.28}, "sites": [["Li", "4e", 0.0459, 0.03, 0.1705], ["Li", "4e", 0.0609, 0.7049, 0.0457], ["Li", "4e", 0.1936, 0.5347, 0.0557], ["Li", "4e", 0.2154, 0.2058, 0.8657], ["Li", "4e", 0.3643, 0.0531, 0.9166], ["Li", "4e", 0.4291, 0.0037, 0.3236], ["Ho", "4e", 0.4194, 0.6903, 0.8475], ["B", "4e", 0.0599, 0.6155, 0.6892], ["B", "4e", 0.2147, 0.1213, 0.5001], ["B", "4e", 0.4145, 0.6354, 0.3381], ["O", "4e", 0.0363, 0.0884, 0.4141], ["O", "4e", 0.0782, 0.6987, 0.7292], ["O", "4e", 0.1076, 0.0788, 0.9241], ["O", "4e", 0.2237, 0.5685, 0.7711], ["O", "4e", 0.2409, 0.2032, 0.5581], ["O", "4e", 0.3526, 0.6854, 0.1648], ["O", "4e", 0.3818, 0.0744, 0.5401], ["O", "4e", 0.4104, 0.5525, 0.3238], ["O", "4e", 0.491, 0.674, 0.5289]], "relaxed_in": "r²SCAN", "starting_structure": "a measured one from the Crystallography Open Database"}, "ground_state": {"method": "r²SCAN", "program": "our DFT code", "energy_above_hull_meV_per_atom": 2, "magnetic_order_without_4f_moments": "none"}, "run_times": {"this_property": ["Our DFT code, r²SCAN single point with band energies, 7 runs (76 atoms, 16 k-points): from 13 s (bands at 1 k-point) to 2.2 min (bands at 252 k-points) on 16 vCPUs (AMD EPYC), summing to 10 min.", "BoltzTraP2, band interpolation and Boltzmann transport (76 atoms, 8 bands, 646 irreducible k-points): 12 s on 4 vCPUs (AMD EPYC).", "Together these used 2.7 vCPU-hours."]}}